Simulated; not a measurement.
{"formula": "C6H6BrCuNO4", "space_group": "P2_1/c", "property": "one free layer's structure and bands, and the energy to peel it off the crystal", "method": {"name": "r²SCAN+rVV10, with HSE06 for the gap that is marked so", "program": "dft", "known_error": "Layers with moments or a Hubbard U are all but untested against measurement, and in our tests of r²SCAN+rVV10 on others its exfoliation energies lay within the wide scatter of measurements for three crystals and 35% under the one measurement for a fourth, the gaps of 11 monolayers were on average a fifth narrower than tunnelling spectra give on a substrate (which itself narrows them), and the ionisation energies of three dichalcogenides were within 0.15 eV of the usual values on a substrate, so that with the narrow gaps their affinities came out 0.4 to 0.6 eV too large, while wide-gap BN's ionisation energy was 1.5 eV too small. Those tests were all without HSE06."}, "notes": ["Energies are for each Å² that the layer has in the crystal.", "The layer's values leave out spin–orbit coupling.", "The free layer keeps the order of spins that it has within the crystal, and no other was tried.", "The shortest contact between the crystal's layers is H–O.", "The layer was relaxed with about 14 Å of vacuum between its images, keeping its symmetry, and wasn't tested for distortions or unstable vibrations. Its cell is converged to about 0.3% by its stress, with any steps made between relaxations in fixed cells.", "The space group and the ground state are the bulk crystal's, as are the sizes of the errors in the later notes, though their warnings about the method hold for the layer too.", "The remaining notes are on the crystal's structure and ground state.", "r²SCAN binds monovalent Cu in oxides too weakly against divalent Cu and the metal, by about 0.1 eV for each Cu atom in our test against measurement. So it makes Cu₂O unstable against CuO and Cu, though the real one is stable. r²SCAN binds monovalent Cu in halides too weakly against divalent Cu and the metal, by 0.3 to 0.5 eV for each Cu atom in our tests against measurement. So it makes the real CuCl, CuBr and CuI unstable, and halides with less Cu too stable.", "Without a U, the gap in r²SCAN+rVV10 of a compound with moments on an open d shell can be several times too narrow.", "r²SCAN+rVV10 can choose the wrong magnetic order, or give one to a crystal that really has none."], "caution": "Some of these results are doubtful; see the notes after them.", "structure": {"free_layer": {"layer_group_in_its_standard_setting": "p2_1/b11", "cell": {"a": 9.116, "b": 9.773, "gamma": 90.0}, "columns": ["element", "x", "y", "height_Å", "moment_within_its_sphere_μB"], "atoms": [["N", 0.0018, 0.9802, -2.513, 0.0], ["N", 0.5018, 0.5197, -2.513, 0.0], ["N", 0.4982, 0.4802, 2.513, 0.0], ["N", 0.9982, 0.0198, 2.513, 0.0], ["H", 0.3693, 0.5561, -6.135, 0.0], ["H", 0.8693, 0.9439, -6.135, 0.0], ["H", 0.0587, 0.12, -5.51, 0.0], ["H", 0.5587, 0.38, -5.51, 0.0], ["H", 0.2668, 0.7042, -4.298, 0.0], ["H", 0.7668, 0.7958, -4.298, 0.0], ["H", 0.1374, 0.1358, -3.097, 0.0], ["H", 0.6374, 0.3642, -3.097, 0.0], ["H", 0.1569, 0.3858, -0.622, 0.0], ["H", 0.6569, 0.1142, -0.622, 0.0], ["H", 0.2911, 0.0147, -0.146, 0.0], ["H", 0.7911, 0.4853, -0.146, 0.0], ["H", 0.2089, 0.5147, 0.146, 0.0], ["H", 0.7089, 0.9853, 0.146, 0.0], ["H", 0.3431, 0.8858, 0.622, 0.0], ["H", 0.8431, 0.6142, 0.622, 0.0], ["H", 0.3626, 0.6358, 3.097, 0.0], ["H", 0.8626, 0.8642, 3.097, 0.0], ["H", 0.2332, 0.2042, 4.298, 0.0], ["H", 0.7332, 0.2958, 4.298, 0.0], ["H", 0.4413, 0.62, 5.51, 0.0], ["H", 0.9413, 0.88, 5.51, 0.0], ["H", 0.1307, 0.0561, 6.135, 0.0], ["H", 0.6307, 0.4439, 6.135, 0.0], ["Cu", 0.0893, 0.8443, -0.116, 0.67], ["Cu", 0.5893, 0.6557, -0.116, 0.67], ["Cu", 0.4107, 0.3443, 0.116, 0.67], ["Cu", 0.9107, 0.1557, 0.116, 0.67], ["C", 0.4069, 0.5456, -5.114, 0.0], ["C", 0.9069, 0.9544, -5.114, 0.0], ["C", 0.0118, 0.0518, -4.774, 0.0], ["C", 0.5118, 0.4482, -4.774, 0.0], ["C", 0.3505, 0.6281, -4.113, 0.0], ["C", 0.8505, 0.8719, -4.113, 0.0], ["C", 0.0573, 0.0637, -3.469, 0.0], ["C", 0.5573, 0.4363, -3.469, 0.0], ["C", 0.3984, 0.6159, -2.804, 0.0], ["C", 0.8984, 0.8841, -2.804, 0.0], ["C", 0.3348, 0.7077, -1.739, 0.0], ["C", 0.8348, 0.7923, -1.739, 0.0], ["C", 0.1652, 0.2077, 1.739, 0.0], ["C", 0.6652, 0.2923, 1.739, 0.0], ["C", 0.1016, 0.1159, 2.804, 0.0], ["C", 0.6016, 0.3841, 2.804, 0.0], ["C", 0.4427, 0.5637, 3.469, 0.0], ["C", 0.9427, 0.9363, 3.469, 0.0], ["C", 0.1495, 0.1281, 4.113, 0.0], ["C", 0.6495, 0.3719, 4.113, 0.0], ["C", 0.4882, 0.5518, 4.774, 0.0], ["C", 0.9882, 0.9482, 4.774, 0.0], ["C", 0.0931, 0.0456, 5.114, 0.0], ["C", 0.5931, 0.4544, 5.114, 0.0], ["O", 0.2119, 0.7561, -1.979, 0.01], ["O", 0.7119, 0.7439, -1.979, 0.01], ["O", 0.0473, 0.0024, -1.292, 0.05], ["O", 0.5473, 0.4976, -1.292, 0.05], ["O", 0.4082, 0.7338, -0.691, 0.06], ["O", 0.9082, 0.7662, -0.691, 0.06], ["O", 0.2397, 0.4485, -0.54, 0.03], ["O", 0.7397, 0.0515, -0.54, 0.03], ["O", 0.2603, 0.9485, 0.54, 0.03], ["O", 0.7603, 0.5515, 0.54, 0.03], ["O", 0.0918, 0.2338, 0.691, 0.06], ["O", 0.5918, 0.2662, 0.691, 0.06], ["O", 0.4527, 0.5025, 1.292, 0.05], ["O", 0.9527, 0.9976, 1.292, 0.05], ["O", 0.2881, 0.2561, 1.979, 0.01], ["O", 0.7881, 0.2439, 1.979, 0.01], ["Br", 0.3918, 0.1722, -1.622, 0.07], ["Br", 0.8918, 0.3278, -1.622, 0.07], ["Br", 0.1082, 0.6722, 1.622, 0.07], ["Br", 0.6082, 0.8278, 1.622, 0.07]], "relaxed_in": "r²SCAN+rVV10"}, "bulk_crystal": {"cell": {"a": 9.616, "b": 9.71, "c": 9.471, "beta": 111.03}, "sites": [["N", "4e", 0.2168, 0.0366, 0.3853], ["H", "4e", 0.013, 0.2463, 0.5115], ["H", "4e", 0.1247, 0.0641, 0.8344], ["H", "4e", 0.1503, 0.6129, 0.7233], ["H", "4e", 0.1924, 0.6233, 0.1903], ["H", "4e", 0.4705, 0.6282, 0.3208], ["H", "4e", 0.4844, -0.0169, 0.2163], ["Cu", "4e", 0.4918, 0.1561, 0.4132], ["C", "4e", 0.0393, 0.0055, 0.7495], ["C", "4e", 0.0364, 0.1675, 0.442], ["C", "4e", 0.0769, 0.5986, 0.1688], ["C", "4e", 0.1082, 0.5355, 0.7797], ["C", "4e", 0.1846, 0.1366, 0.4691], ["C", "4e", 0.3068, 0.2138, 0.5878], ["O", "4e", 0.2807, 0.2453, 0.1993], ["O", "4e", 0.3557, 0.0027, 0.4057], ["O", "4e", 0.428, 0.2383, 0.5649], ["O", "4e", 0.4467, 0.5594, 0.2386], ["Br", "4e", 0.3206, 0.6695, 0.5483]], "relaxed_in": "r²SCAN+rVV10", "starting_structure": "a measured one from the Crystallography Open Database"}}, "values": {"exfoliation_energy_meV_per_Å2": 25.9, "exfoliation_energy_meV_per_atom": 31, "layer_band_gap_eV": 1.24, "layer_gap_is_direct": true, "layer_valence_top_at": "Γ", "layer_conduction_bottom_at": "Γ", "layer_band_gap_hse06_eV": 3.4, "layer_ionisation_energy_eV": 3.95, "layer_electron_affinity_eV": 2.71, "layer_magnetic_order": "ferromagnetic", "layer_net_moment_μB_per_formula_unit": 1.0, "layer_thickness_between_outermost_nuclei_Å": 12.27, "layer_strain_when_freed_percent": {"least": -3.7, "greatest": 0.7}, "layer_spacing_in_the_crystal_Å": 8.98, "shortest_contact_between_layers_Å": 2.4}, "ground_state": {"method": "r²SCAN+rVV10", "program": "dft", "energy_above_hull_meV_per_atom": 271, "magnetic_order": "ferromagnetic", "kind_of_order_is_decided_in_this_method": false}, "notes_on_the_results": {"notes": ["The layer changes its shape when it's freed, with atoms moving by up to 0.9 Å.", "Where the edges lie is less sure than the gap, since other valleys may come close.", "In HSE06, by the DFT code, at the same positions and without spin–orbit coupling, the layer's gap is 3.40 eV. The crystal's gap in HSE06 is 3.39 eV.", "The remaining notes are on the crystal's structure and ground state.", "The magnetic order is undecided, since the lowest states are too close to rank with confidence.", "The gap depends on the order: in r²SCAN+rVV10 and on the same k-points, another state, with opposed spins and no net moment, has a gap that is 0.08 eV wider."]}, "run_times": {"this_property": ["r²SCAN+rVV10 single point, 11 runs (76 atoms, spin-polarised): from 24 s (3×3×3 k-mesh) to 43 s (9 k-points, cell with vacuum) on 16 vCPUs (AMD EPYC), summing to 6.0 min.", "r²SCAN+rVV10 relaxation in a fixed cell, 7 runs (76 atoms, spin-polarised): from 65 s (9 k-points, cell with vacuum, 7 steps) to 2.3 min (9 k-points, cell with vacuum, 13 steps) on 16 vCPUs, summing to 11 min.", "r²SCAN+rVV10 single point with band energies, 2 runs (76 atoms, 9 k-points, spin-polarised, cell with vacuum): 61 s (bands at 10 k-points) and 3.0 min (bands at 38 k-points) on 16 vCPUs (AMD EPYC).", "HSE06 single point with band energies (76 atoms, 4 k-points, bands at 1 k-point, spin-polarised, cell with vacuum): 2.4 min on 32 vCPUs (AMD EPYC).", "HSE06 single point (76 atoms, 12 k-points, spin-polarised): 70 s on 32 vCPUs (AMD EPYC).", "Together these used 7.5 vCPU-hours."]}}